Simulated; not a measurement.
{"property": "core-level binding energies and their shifts (XPS)", "surface": "α-cristobalite SiO₂(101) with 4.9 Si–H per nm²", "species": "O (oxygen atom), after a reaction on the surface. It has become OH (with H from the slab, bonded to the surface's Si). Within the slab 1 Si–H bond opened.", "structure_from": "r²SCAN+rVV10 in our DFT code relaxed it, after a search with a learned potential. That search was for the whole adsorbate and met this product on the way, so other products may lie lower, and the barrier to it wasn't calculated. In that functional it lies at -6.43 eV from the clean slab and the free adsorbate.", "series": ["Core levels of the products of the adsorption of single atoms on α-cristobalite SiO₂(101) with 4.9 Si–H per nm², changing the element", "Core levels of the products of the adsorption of OHx on α-cristobalite SiO₂(101) with 4.9 Si–H per nm², changing the number of H", "Core levels of the products of the adsorption of O on α-cristobalite SiO₂(101), changing how the surface is ended"], "slab": "The slab was cut from the bulk crystal, with two sheets of tetrahedra. Its lowest layers are held at the bulk's places, and their cut bonds are capped with H. Its top was annealed with the learned potential PET-MAD-S 1.6, and r²SCAN+rVV10 then chose among several forms. Here its cell has 57 O, 32 Si and 16 H in all, on 1.63 nm², which makes 0.61 of the added species per nm².", "definition": "A binding energy is the energy that takes one electron out of that atom's core shell, with the other electrons relaxed and the nuclei held, as in the main line of an X-ray photoelectron spectrum (XPS). It counts from the clean face's vacuum level, with the substrate's own lines held where they are on the clean face, as spectra are aligned in practice. A measured spectrum counts from the sample's Fermi level, and so lies several eV lower, so it's the distances between the lines here, the substrate's included, that compare with one. A shift is this line less the other, so that a positive one is a higher binding energy. Its initial-state part is the change in the depth of the shell's Kohn–Sham level without a hole, and its final-state part is the rest, which is negative where the hole is better screened. Satellites, multiplets and vibrations are left out.", "method": "Plane-wave PAW DFT in VASP 6.6.1, in r²SCAN, HSE06 and PBEsol, all on that one structure, with a cutoff of 450 eV, real-space projectors, Gaussian smearing of 0.05 eV, the Γ point, and the Coulomb kernel cut off across the vacuum. The PAW files are O, Si_GW and H. Each energy is the difference of two self-consistent total energies, with and without the hole (ΔSCF). The hole is spherical and has no spin, and the rest of the core is frozen. The runs have no spin. The electron leaves the slab. Our own classical correction turns the thin slab, with a hole in every cell, into a thick solid with one hole. It treats the hole as a charge in a layered dielectric (after Komsa and Pasquarello, Phys. Rev. Lett. 110, 095505, 2013), whose permittivity is the slab's own answer to a field in r²SCAN. With a hole the bands' fillings are held, with few or no empty bands, so VASP's warnings of too few bands and of their order are expected. The energy is minimised until a step gains under 3 meV, or for at most 16 steps (twice, if those still gain over 30), in PBEsol from the ground state's orbitals, and then in each other functional from the last one's. That aims at the state which grows out of the ground state, though where the hole pulls an empty level down, electrons can drift into it. Charges are Bader's, from critic2, and count the hole's own. They're only a rough guide to a shift, since a hole makes its atom's basin swell, and the border between two atoms of one element moves easily. So a species' gain of Bader electrons overstates what the hole draws from the slab, most of all where its atom is bonded to the surface. A bond here is a distance within about 0.4 Å of the sum of two covalent radii.", "scale": "The calculation gives only differences, so each functional is made to match one measured line of each element, which no shift depends on: O 1s at 539.9 eV in H2O gas (as given by Ozaki et al., 2016); Si 2p3/2 at 107.1 eV in SiH4 gas (our estimate from the 107.3 eV that Ozaki et al., 2016 give for Si 2p, which we take for the doublet's centre).", "known_errors": "Our lab check was on OH, water and small molecules on oxides, half of them on TiO₂. r²SCAN missed 14 measured shifts between two lines of one element in one sample by 0.30 eV on average, or 11% of their mean size (HSE06 by 0.31 eV and PBEsol by 0.29 eV), and by 1.1 at most, and had the right sign in 14 of the 14 of 0.2 eV or more. It missed 4 distances between lines of unlike elements by 0.34 eV on average, or 0.16% (HSE06 by 0.26 eV and PBEsol by 0.53 eV), and by 0.5 at most. That met our own marks. It had no case like this one, with such a species on this sort of substrate, so these values' errors may be larger. On the molecules by which we chose the PAW files, r²SCAN's shifts differed on average from those of all-electron PySCF, whose whole core relaxes, by 0.03 eV for O (2%; 8 molecules; 0.05 eV in the final-state part alone) and 0.18 eV for Si (7%; 6 molecules; 0.11 eV in the final-state part alone). In tests on a few insulators and semiconductors, a line moved by 0.03 eV on average and 0.16 at most with the holes twice as far apart, at the same coverage (21 holes, in PBEsol); by 0.03 eV on average and 0.10 at most with a thicker slab (9 holes, in PBEsol); by 0.01 eV on average and 0.08 at most with a finer k-mesh (15 holes, in PBEsol); by 0.03 eV on average and 0.13 at most with a cutoff of 600 eV and exact projectors (9 holes, in r²SCAN). Between our thin slabs of one compound, the distance of the substrate's own lines from each other varies by up to about 0.4 eV (0.7 in SrTiO₃). No shift of a surface species from a free molecule was checked against measurements, and such a one also has the error of the face's vacuum level. The lines are for this coverage, and include the field of the species in the other cells. In three PBEsol tests outside metals, a quarter of the coverage moved a line by 0.14 to 0.37 eV, or 14 to 27% of the species' change to the vacuum level. A line also depends on its structure: bonds 0.02 Å shorter moved one molecule's Hf 4f by 0.22 eV.", "substrate": {"about": "Its own lines are of a hole on one atom near the clean slab's middle, which is only 3 Å under its outermost atoms, moved by their initial-state shifts to the mean of that element's atoms there.", "binding_energy_eV": {"Si 2p3/2": {"r²SCAN": 108.38, "HSE06": 108.35, "PBEsol": 108.14}, "O 1s": {"r²SCAN": 537.73, "HSE06": 537.63, "PBEsol": 537.71}}, "electronic_permittivity_in_the_slab's_middle_in_r²SCAN": 2.2, "change_of_the_vacuum_level_from_the_clean_face's_in_r²SCAN_eV": -0.15}, "lines": [{"line": "O 1s", "atom": "O1", "which_is": "O in OH, bonded to H, and to Si of the surface", "atoms_like_it_with_itself": 1, "bond_lengths_ang": {"H": [0.96], "surface Si": [1.62]}, "height_over_the_clean_face's_outermost_heavy_atom_ang": 1.0, "binding_energy_eV": {"r²SCAN": 538.56, "HSE06": 538.51, "PBEsol": 538.52}, "shifts": [{"from": "the substrate's own line", "eV": {"r²SCAN": 0.84, "HSE06": 0.88, "PBEsol": 0.81}, "initial-state_part_in_r²SCAN_eV": 0.13, "final-state_part_in_r²SCAN_eV": 0.71}, {"from": "free H2O's O bonded to 2 H", "eV": {"r²SCAN": -1.33, "HSE06": -1.39, "PBEsol": -1.38}, "initial-state_part_in_r²SCAN_eV": 0.48, "final-state_part_in_r²SCAN_eV": -1.81}], "in_r²SCAN": {"bader_charge_without_and_with_the_hole_e": [-1.45, -0.82], "species'_gain_of_bader_electrons_with_the_hole": 0.17, "correction_for_the_hole's_images_already_included_eV": 1.99}}, {"line": "Si 2p3/2", "atom": "Si2", "which_is": "surface Si bonded to 3 O, and to O of the species", "atoms_like_it_with_itself": 1, "bond_lengths_ang": {"O": [1.61, 1.62, 1.62], "species O": [1.62]}, "height_over_the_clean_face's_outermost_heavy_atom_ang": -0.5, "binding_energy_eV": {"r²SCAN": 108.42, "HSE06": 108.42, "PBEsol": 108.19}, "shifts": [{"from": "the substrate's own line", "eV": {"r²SCAN": 0.05, "HSE06": 0.06, "PBEsol": 0.05}, "initial-state_part_in_r²SCAN_eV": -0.1, "final-state_part_in_r²SCAN_eV": 0.15}], "in_r²SCAN": {"bader_charge_without_and_with_the_hole_e": [3.23, 3.5], "correction_for_the_hole's_images_already_included_eV": 1.89}}], "agreement_of_the_functionals": {"shifts_whose_sign_they_agree_on": 2, "shifts_whose_sign_they_disagree_on": 0, "other_shifts_within_0.1_eV_of_zero_in_one_or_more": 1, "their_mean_span": "0.05 eV, or 6% of the shifts' mean size"}, "clean_face's_top_atoms'_binding_energies_in_r²SCAN_eV": ["Si bonded to H and 3 O, 0.0 Å deep: 108.00", "O bonded to 2 Si, 0.0 Å deep: 537.81", "Si bonded to 4 O, 1.0 Å deep: 108.40", "Si bonded to H and 3 O, 0.5 Å deep: 108.01", "O bonded to 2 Si, 0.4 Å deep: 537.79", "O bonded to 2 Si, 1.5 Å deep: 537.73", "Si bonded to 4 O, 1.5 Å deep: 108.37"], "structure": {"about": "In Å, with z along the outward normal. The atoms with lines are numbered, and the rest of the species and the slab's nearest atoms follow.", "cell_ang": [[12.857, 0.0, 0.0], [-2.052, 12.692, 0.0], [0.0, 0.0, 19.0]], "atoms": ["O1 0.00 0.00 0.00", "Si2 -0.09 -0.67 -1.47", "H -0.20 -0.54 0.77", "O 0.50 0.43 -2.49", "O -1.60 -1.08 -1.90", "O 0.79 -2.02 -1.54", "Si -3.07 -0.41 -1.98", "Si 1.25 1.86 -2.48", "Si 0.65 -3.58 -1.98", "O -2.93 1.15 -1.57", "O 2.46 1.90 -1.41"]}, "run_times": ["the ground state of a slab in VASP, in PBEsol and then r²SCAN and then HSE06, with its answer to a field (105 atoms): 821 s on 16 vCPUs (AMD EPYC).", "a core hole of a slab in VASP, in PBEsol and then r²SCAN and then HSE06, 2 runs (105 atoms): 460 to 604 s each on 16 vCPUs (AMD EPYC)."]}